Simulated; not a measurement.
{"step": "AlH(CH3)2* → AlH(CH3)* + CH3*", "covered_by": "Co*, 16 in the cell, or 17.6 a nm²", "face": "CoAl(110)", "about": "Part of a network of reactions for the thermal atomic layer deposition of CoAl on itself. The slab was cut from the crystal at rev-vdW-DF2's lattice (a = 2.839 Å), and is 6.2 Å thick, with its lowest 50% of atoms held and Al and Co outermost. It's the face that NiAl and RhAl have lowest in rev-vdW-DF2, and its surface energy is 5% above that of CoAl's own lowest, (210), at the middle of the film's range of chemical potentials. In rev-vdW-DF2's tests of this slab with Cl, CO and an adatom, a finer k-mesh than the energies' moved an energy of adsorption by up to 0.02 eV (0.8%), a wider cell (where the site was the same) by 0.006 eV (0.3%), and more held layers by 0.04 eV (1.9%), where the percentages are of those energies' mean size. The clean slab has no moment in rev-vdW-DF2, but r²SCAN+rVV10 has a magnetic state that is 41 meV an atom lower, which isn't used.", "method": "Plane-wave PAW DFT in our DFT code. rev-vdW-DF2 made the structures and vibrations, from starts that learned potentials proposed, and r²SCAN+rVV10, optB88-vdW and RPBE are single points on those structures. optB88-vdW is close kin to rev-vdW-DF2, so their agreement shows little. RPBE has no dispersion, so it binds large fragments too weakly, to the slab and to each other. A star marks what is adsorbed. Energies are electronic, with no zero-point energy unless they say so. PET-MAD ran with D3 dispersion. The slab is Al32Co32, with its lowest 32 atoms held, in a cell of 0.91 nm² by 25 Å, with a dipole correction. Its k-mesh is 2×2 shifted for structures and 3×3 shifted for energies, which are extrapolated from a Gaussian smearing of 0.2 eV. Each energy had a search for lower electronic states. rev-vdW-DF2's also tested for a magnet, and the other methods have spin only where it found one. In a bond or a structure the slab's atoms are marked (s) and the layer's (l), and z is from the slab's highest atom under the layer alone. Atoms count as bonded within 1.22 times the sum of their covalent radii plus 0.1 Å, and hollows of different stacking aren't told apart. Wavenumbers are with the slab held still, so by the reduced mass the stretch of a bond to one of its atoms is too low, by up to about half where that atom is much the lighter. The layer is held still too, so the stretch of a heavy atom's bond to one of its light atoms can be several times too low. The layer serves as the surface. Its atoms stay near their places in the lowest arrangement found in which all touch the slab, and none of the slab's moves by over about 1.8 Å. Each energy is taken against that layer alone. Whatever the equation names is added to the whole layer. Whether such a layer would form, or last at a process's temperature, isn't tested here. Each reactant and product is at its lowest found, in a cell of its own with the whole layer.", "the_layer_alone_in_rev-vdW-DF2": {"copies_by_their_bonds": {"Co to 2 Al and 2 Co": 16}, "contacts_of_bonding_length_between_copies": {"Co–Co": 32}}, "search": "The learned potential PET-MAD began 18 scans and 40 guesses with the bonds half made, and refined the lowest. DFT tried 3 of its lowest paths, and a lower one may exist. Moves between sites are taken to be faster than the step.", "known_errors": ["Against 15 barriers of small molecules on Ru, Rh, Ir and NiAl, derived from measurements (three are those of functionals that match molecular beams, one of them RPBE), the mean absolute error was 0.41 eV (46% of the mean size) in rev-vdW-DF2, 0.50 (55%) in r²SCAN+rVV10, 0.35 (39%) in optB88-vdW and 0.16 (18%) in RPBE. On average rev-vdW-DF2 put the 7 from the gas 0.56 eV (77%) too low, the 5 splittings on the surface 0.29 eV (31%) too low and the 3 recombinations 0.28 eV (22%) too high. In rev-vdW-DF2, 29 differences between them of over 0.2 eV (0.87 on average) were 58% off, and 86% had the right sign. So rev-vdW-DF2 missed our pass mark (0.2 eV and 25%, with differences under 50% off and 85% right in sign). RPBE met it. Trends between faces are barely tested. No measured case had a halogen, a precursor or a large ligand, or was on Mo or a silicide.", "In all 26 whole reactions that were checked against tabulated enthalpies (of metal halides, carbonyls and RuO₄), all four methods put the way from the gaseous precursor to the film too far uphill, by a mean 1.6 to 1.9 eV a molecule (47% to 57% of the mean size). Their spread doesn't show this error, and how it's shared among the steps is unknown.", "That check is of clean faces. Among spectators only two values were checked, water's binding among O on Ru and CO's barrier to burning among O on Rh (with 0.44 of a layer, against the measured 0.5), and the mean absolute error was 0.18 eV (20% of the mean size) in rev-vdW-DF2, 0.33 (37%) in r²SCAN+rVV10, 0.18 (21%) in optB88-vdW and 0.27 (30%) in RPBE. These are too few for a pass.", "A lower arrangement may exist. A fragment that is no step's reactant has seldom had such a start.", "Of 161 random states and tops on covered faces, a search twice as long from another seed found one lower by over 0.1 eV for 29 (18%), by 1.12 eV at most, and only a higher one for 25. It found one for 1 of the 2 that had none.", "In 14 random cases with no spin in the narrower cells, VASP's r²SCAN+rVV10 gave the saddles' heights over their two ends within 0.008 eV of this program's on average (1.0% of their mean size), and 0.04 eV at worst."], "outcome": "On the lowest proposed path DFT found no saddle, and its start relaxed straight to the products. The top is no stationary point: DFT relaxed it with its reacting coordinates held where PET-MAD's path was highest, and with springs on any other bond within the adsorbate that was about to part. Its distances from the slab were held too, as a first relaxation slid away from that point or was otherwise unsound.", "top_above_the_free_molecule_eV": {"covered": {"optB88-vdW": -1.43, "RPBE": -0.03, "signs": "too near zero to tell"}}, "in_rev-vdW-DF2": {"apart": {"CH3*": "C to 3 Co"}, "along_the_path": {"top": {"eV_against_the_top_on_the_structures_mesh": 0.0, "parting_Al1–C2_Å": 2.36, "bonded": "Al to 4 Co; C to 1 Co (×2); H to 2 Co"}, "after": {"eV_against_the_top_on_the_structures_mesh": -1.38, "parting_Al1–C2_Å": 3.49, "bonded": "Al to 4 Co; C to 3 Co; H to 3 Co"}}, "at_the_top": {"bonds_to_the_slab_Å": {"Al1–Co(l)": [2.27, 2.28, 2.28, 2.67], "C2–Co(l)": [2.0], "C6–Co(l)": [2.12], "H10–Co(l)": [1.68, 1.84]}, "own_bonds_Å": {"Al1–C2": 2.36, "Al1–C6": 2.06, "Al1–H10": 1.89}, "bader_charge_e": 0.4, "bader_charges_e": {"Al1": 1.98, "C2": -0.42, "C6": -0.63}, "work_function_eV": {"the_layer_alone": 5.24, "with_it": 4.18}, "moment_of_the_cell_μB": {"the_layer_alone": 33.8, "with_it": 30.66}, "wavenumbers_cm-1": "126i 85 120 131 180 207 267 273 292 430 480 525 551 631 642 655 669 1212 1221 1244 1338 1340 1382 1390 2595 2642 2663 2919 2956 3023", "structure_Å": "Al1 0.00 0.00 3.36; C2 1.69 -1.58 3.82; H3 0.92 -1.50 4.64; H4 2.60 -1.12 4.26; H5 1.84 -2.70 3.90; C6 0.81 1.66 4.27; H7 0.35 1.07 5.12; H8 1.88 1.69 4.53; H9 0.35 2.65 4.44; H10 -1.87 -0.14 3.14; Co(l) 1.43 -1.01 1.91; Co(l) 0.79 1.76 2.15; Co(l) -1.34 -1.20 1.95; Co(l) -1.89 1.30 2.00"}}, "notes": ["AlH(CH3)2* has no energy on this layer, as no state was found in which both stay whole.", "AlH(CH3)* has no energy on this layer, as no state was found in which both stay whole.", "On the clean face's lowest proposed path DFT found no saddle, as it only falls towards the products, so there is no top to compare.", "Past the top further bonds part, to give Al(CH3)* + CH3* + H*, so the path doesn't end at the equation's products."], "doubts": ["Some of these results are doubtful; see the notes after them."], "notes_on_the_results": {"doubts": ["CH3* has a moment, but r²SCAN+rVV10 would make the whole slab a magnet. So that method ran without spin, and its energy includes rev-vdW-DF2's change with spin, of -4.73 eV.", "CH3* has a moment in RPBE that differs from rev-vdW-DF2's by over 2 μB, so that energy may include the slab's own magnetism.", "The top has a moment, but r²SCAN+rVV10 would make the whole slab a magnet. So that method ran without spin, and its energy includes rev-vdW-DF2's change with spin, of -4.05 eV.", "The top has a moment in RPBE that differs from rev-vdW-DF2's by over 2 μB, so that energy may include the slab's own magnetism.", "The layer alone has a moment, but r²SCAN+rVV10 would make the whole slab a magnet. So that method ran without spin, and its energy includes rev-vdW-DF2's change with spin, of -5.00 eV.", "The layer alone has a moment in RPBE that differs from rev-vdW-DF2's by over 2 μB, so that energy may include the slab's own magnetism."]}, "run_times": ["a search for a fragment's layers with the learned potential PET-MAD (85 atoms): 2,120 s on 16 vCPUs (AMD EPYC).", "anneals by molecular dynamics, and relaxations with a learned potential, and not DFT (80 atoms): 112 s on one shared H100.", "relaxations with a learned potential, and not DFT (80 atoms): 1 s on one shared H100.", "rev-vdW-DF2 relaxation of a slab in our DFT code, 5 runs (80 atoms): 163 to 214 s each on 16 vCPUs (AMD EPYC, Intel Xeon).", "rev-vdW-DF2 single point on a slab in our DFT code, with a search for lower electronic states, 6 runs (80 to 90 atoms): 45 to 381 s each on 16 vCPUs (AMD EPYC, Intel Xeon).", "a search for a fragment's poses with the learned potential PET-MAD (90 atoms): 1,894 s on 16 vCPUs (Intel Xeon).", "a search for a step's saddles with the learned potential PET-MAD (90 atoms): 787 s on 16 vCPUs (AMD EPYC).", "rev-vdW-DF2 search for a saddle and its ends in our DFT code, with the learned potential PET-MAD choosing the steps, 2 runs (90 atoms): 3,343 to 5,342 s each on 16 vCPUs (AMD EPYC, Intel Xeon).", "r²SCAN+rVV10 single point on a slab in our DFT code, with a search for lower electronic states, 2 runs (80 to 90 atoms): 191 to 227 s each on 16 vCPUs (Intel Xeon).", "optB88-vdW single point on a slab in our DFT code, with a search for lower electronic states, 2 runs (80 to 90 atoms): 512 to 712 s each on 16 vCPUs (Intel Xeon).", "RPBE single point on a slab in our DFT code, with a search for lower electronic states, 2 runs (80 to 90 atoms): 169 to 377 s each on 16 vCPUs (AMD EPYC, Intel Xeon).", "rev-vdW-DF2 relaxation of a held top in our DFT code, with the learned potential PET-MAD choosing the steps, 2 runs (90 atoms): 610 to 964 s each on 16 vCPUs (Intel Xeon).", "rev-vdW-DF2 force constants of an adsorbate by finite differences in our DFT code, 2 runs (90 atoms): 850 to 1,409 s each on 16 vCPUs (Intel Xeon)."]}